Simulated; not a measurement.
{"formula": "Sc3MgN", "space_group": "Pm-3m", "property": "phonon spectrum", "method": {"name": "harmonic phonons by finite displacements in r²SCAN", "program": "The DFT code for the forces and phonopy 4.13 for the interpolation, with our own scripts for the force constants and sums", "known_error": "In our tests on crystals that r²SCAN makes metals without moments, the entropy at 298 K was typically 2% from the measured one and at worst 13% too low (13 crystals), the highest optical frequency at Γ, without any longitudinal shift, typically 4% and at worst 14% (14), and the zone's boundary wasn't tested."}, "notes": ["The force constants are from frozen waves at 6 distinct wavevectors, on a superlattice that is at least 15 Å across.", "The electrons are smeared by 0.15 eV, which weakens any anomaly that comes from the Fermi surface.", "The sums over the modes are given whether or not the crystal survives to each temperature, and leave out anharmonicity, thermal expansion and the electrons' part.", "The k-points can move a metal's low modes far: in our tests a denser mesh raised one by half in one metal, and made a large imaginary one real in another.", "An instability that the Fermi surface causes between the calculated wavevectors could be missed, as could a weak one to a uniform strain.", "The Debye temperature is that of a Debye spectrum with the same mean frequency, and can lie far from the usual one, which rests on the sound waves.", "The dispersion's lines are in the reciprocal axes of the conventional cell, and run from Γ up to the wave that doubles the primitive cell. A point with * is interpolated, which is least sure for the lowest branches, and can make a real mode imaginary."], "structure": {"cell": {"a": 4.512}, "sites": [["Sc", "3c", 0, 0.5, 0.5], ["Mg", "1a", 0, 0, 0], ["N", "1b", 0.5, 0.5, 0.5]], "relaxed_in": "r²SCAN", "starting_structure": "a calculated one, made by putting other elements into a structure from the Materials Project or the Crystallography Open Database and relaxing it with the learned potential PET-OMat"}, "values": {"has_imaginary_modes": false, "highest_frequency_cm-1": 460, "optical_frequencies_at_gamma_cm-1": [197, 197, 197, 250, 250, 250, 284, 284, 284, 396, 396, 396], "frequencies_at_zone_boundary_cm-1": {"R": [84, 84, 84, 194, 194, 194, 201, 201, 285, 285, 285, 344, 418, 418, 418], "M": [120, 151, 151, 185, 196, 196, 202, 245, 253, 258, 258, 302, 370, 428, 428], "X": [153, 153, 176, 176, 179, 182, 236, 244, 244, 257, 257, 267, 391, 391, 460]}, "dispersion_cm-1": {"(ζ, 0, 0)": {"ζ = 0": [0, 0, 0, 197, 197, 197, 250, 250, 250, 284, 284, 284, 396, 396, 396], "ζ = 1/8*": [46, 46, 64, 195, 196, 196, 249, 249, 252, 279, 281, 281, 395, 395, 404], "ζ = 1/4*": [91, 91, 119, 189, 194, 194, 245, 245, 257, 267, 273, 273, 392, 392, 426], "ζ = 3/8*": [130, 130, 162, 182, 187, 187, 243, 243, 248, 263, 263, 264, 391, 391, 450], "ζ = 1/2": [153, 153, 176, 176, 179, 182, 236, 244, 244, 257, 257, 267, 391, 391, 460]}, "(ζ, ζ, 0)": {"ζ = 0": [0, 0, 0, 197, 197, 197, 250, 250, 250, 284, 284, 284, 396, 396, 396], "ζ = 1/8*": [50, 64, 98, 191, 196, 198, 247, 247, 253, 277, 278, 279, 393, 400, 405], "ζ = 1/4": [93, 119, 171, 172, 195, 200, 233, 238, 254, 264, 266, 279, 385, 412, 421], "ζ = 3/8*": [119, 152, 159, 165, 195, 213, 219, 236, 250, 256, 260, 294, 375, 423, 429], "ζ = 1/2": [120, 151, 151, 185, 196, 196, 202, 245, 253, 258, 258, 302, 370, 428, 428]}, "(ζ, ζ, ζ)": {"ζ = 0": [0, 0, 0, 197, 197, 197, 250, 250, 250, 284, 284, 284, 396, 396, 396], "ζ = 1/8*": [67, 67, 121, 187, 197, 197, 245, 245, 253, 275, 275, 279, 399, 399, 404], "ζ = 1/4*": [117, 117, 157, 192, 192, 202, 227, 227, 245, 269, 269, 296, 406, 406, 411], "ζ = 3/8*": [112, 112, 113, 190, 190, 203, 208, 208, 272, 279, 279, 326, 414, 414, 414], "ζ = 1/2": [84, 84, 84, 194, 194, 194, 201, 201, 285, 285, 285, 344, 418, 418, 418]}}, "density_of_states": {"bin_width_cm-1": 25, "percent_of_modes": [0, 0, 0, 2, 6, 6, 8, 13, 10, 10, 17, 6, 2, 0, 0, 8, 7, 4, 0]}, "mean_frequency_cm-1": 248, "mean_frequency_by_element_cm-1": {"Sc": 202, "Mg": 241, "N": 395}, "debye_temperature_of_the_mean_frequency_K": 476, "widest_gap_cm-1": 26, "branch_groups": [{"branches": 12, "range_cm-1": [0, 344], "kinetic_energy_percent": {"Sc": 73, "Mg": 25}}, {"branches": 3, "range_cm-1": [370, 460], "kinetic_energy_percent": {"N": 93}}], "zero_point_energy_meV_per_atom": 46.2, "vibrational_free_energy_meV_per_atom": {"50 K": 46, "100 K": 45, "200 K": 34, "298 K": 13, "600 K": -90, "1000 K": -285}, "vibrational_entropy_J_per_K_mol_atoms": {"50 K": 0.9, "100 K": 5.3, "200 K": 15.8, "298 K": 24.0, "600 K": 40.2, "1000 K": 52.7}, "isochoric_heat_capacity_J_per_K_mol_atoms": {"50 K": 2.8, "100 K": 10.6, "200 K": 19.0, "298 K": 21.9, "600 K": 24.1, "1000 K": 24.6}, "isochoric_specific_heat_at_298_K_J_per_g_K": 0.632, "mean_on_site_force_constant_N_per_m": {"Sc": 119, "Mg": 85, "N": 132}, "rms_displacement_along_one_axis_at_298_K_Å": {"Sc": 0.078, "Mg": 0.084, "N": 0.075}, "rms_displacement_along_one_axis_at_0_K_Å": {"Sc": 0.046, "Mg": 0.055, "N": 0.057}}, "ground_state": {"method": "r²SCAN", "program": "dft", "energy_above_hull_meV_per_atom": 0, "magnetic_order": "none"}, "notes_on_the_results": {"notes": ["The zone's boundary is listed only where a wave doubles the cell. The softest mode there has 100% of its kinetic energy on Sc. Sc moves furthest."]}, "run_times": {"this_property": ["r²SCAN single point (5 atoms, 1,024 k-points): 7 s on 4 vCPUs (Intel Xeon).", "r²SCAN single point, 15 runs: from 12 s (5 atoms, 1,024 k-points) to 83 s (20 atoms, 256 k-points) on 16 vCPUs, summing to 9.9 min.", "phonopy, phonon spectrum and thermal properties from given force constants (5 atoms): 2 s on 4 vCPUs (AMD EPYC).", "phonopy, phonon density of states from given force constants (5 atoms): 2 s on 4 vCPUs (AMD EPYC).", "phonopy, phonon dispersion from given force constants (5 atoms): 2 s on 4 vCPUs (AMD EPYC).", "Together these used 2.7 vCPU-hours."]}}